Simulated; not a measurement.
{"series": "On α-AlF₃(01-12) at its fivefold site, one Al atom takes one Cl after another", "what_changes": "their number", "about": "These values are gathered from the members' own records, and the series may have further members that aren't given here. A pair of members is compared in the methods that have both. The methods disagree on it if two put it in opposite orders, each by more than any stated margin, and it's otherwise too close to tell if one is within that margin. Signs are counted likewise. A percentage is null where the mean size is within the margin. Agreement between methods doesn't show that they're right.", "quantities": [{"quantity": "the energy to take up the last ligand from its acid, in eV", "methods_and_checks": ["A model of a step in thermal atomic layer etching. Materials and reagents are varied systematically, so this pair needn't be a known or workable etch. Each value is the energy of its equation's right side less the left, so a large positive one is a very unfavourable step. What isn't in square brackets is a gas. Each gas is the one written molecule, though some would condense or form dimers, as those of Al and Ga do strongly. Plane-wave PAW DFT, with no zero-point terms. Learned potentials proposed the structures, r²SCAN+rVV10 converged them, and any other method is a single point on those. RPBE has no dispersion term, so can put a state that dispersion binds, as it does a large adsorbed molecule, far too high. This sort missed our check against the temperatures at which chlorosilanes and TiCl₄ begin to etch fluoride powders, which tests only an order. Over 17 cases, the energy of an atom's whole removal from one flat face in r²SCAN+rVV10 put 28 of 38 like pairs (74%) in the measured order, where the mark was 75% and chance gives 50%. Those cases rest on seven slabs, and no other ligand or sort of surface was tested. With two or more ligands on the atom, one search alone can miss a far lower form. "], "members": [{"member": "1", "note": "[surface] + HCl → [Al with 1 Cl] + HF. By a learned potential, the surface with 1 Cl on its Al atom and 1 F fewer is metastable by about 0.7 eV.", "r²SCAN+rVV10": 1.0, "HSE06-D3(BJ)": 0.9, "rev-vdW-DF2": 0.97, "RPBE": 1.16, "ωB97M-V": 0.96}, {"member": "2", "note": "[Al with 1 Cl] + HCl → [Al with 2 Cl] + HF. By a learned potential, the surface with 1 Cl on its Al atom and 1 F fewer is metastable by about 0.7 eV.", "r²SCAN+rVV10": 0.52, "HSE06-D3(BJ)": 0.44, "rev-vdW-DF2": 0.54, "RPBE": 0.74, "ωB97M-V": 0.47}, {"member": "3", "note": "[Al with 2 Cl] + HCl → [Al with 3 Cl] + HF. With 3 Cl, 1 Cl lies under the surface, and no way there was calculated. So that state's energy isn't that of binding on top. By a learned potential, the surface with 3 Cl on its Al atom and 3 F fewer is metastable by about 1.4 eV.", "r²SCAN+rVV10": 1.58, "HSE06-D3(BJ)": 1.38, "rev-vdW-DF2": 1.46, "ωB97M-V": 1.49}]}, {"quantity": "the energy for the atom to leave with its ligands, in eV", "methods_and_checks": ["A model of a step in thermal atomic layer etching. Materials and reagents are varied systematically, so this pair needn't be a known or workable etch. Each value is the energy of its equation's right side less the left, so a large positive one is a very unfavourable step. What isn't in square brackets is a gas. Each gas is the one written molecule, though some would condense or form dimers, as those of Al and Ga do strongly. Plane-wave PAW DFT, with no zero-point terms. Learned potentials proposed the structures, r²SCAN+rVV10 converged them, and any other method is a single point on those. RPBE has no dispersion term, so can put a state that dispersion binds, as it does a large adsorbed molecule, far too high. This sort missed our check against the temperatures at which chlorosilanes and TiCl₄ begin to etch fluoride powders, which tests only an order. Over 17 cases, the energy of an atom's whole removal from one flat face in r²SCAN+rVV10 put 28 of 38 like pairs (74%) in the measured order, where the mark was 75% and chance gives 50%. Those cases rest on seven slabs, and no other ligand or sort of surface was tested. With two or more ligands on the atom, one search alone can miss a far lower form. "], "members": [{"member": "1", "note": "[Al with 1 Cl] → [vacancy] + AlF₂Cl. By a learned potential, the surface with 1 Cl on its Al atom and 1 F fewer is metastable by about 0.7 eV. In r²SCAN+rVV10 the vacancy can heal by 0.7 eV.", "r²SCAN+rVV10": 4.91, "HSE06-D3(BJ)": 4.49, "rev-vdW-DF2": 4.03, "RPBE": 2.28, "ωB97M-V": 4.71}, {"member": "2", "note": "[Al with 2 Cl] → [vacancy] + AlFCl₂. By a learned potential, the surface with 2 Cl on its Al atom and 2 F fewer is metastable by about 0.3 eV. In r²SCAN+rVV10 the vacancy can heal by 0.7 eV.", "r²SCAN+rVV10": 4.61, "HSE06-D3(BJ)": 4.2, "rev-vdW-DF2": 3.73, "RPBE": 1.74, "ωB97M-V": 4.46}, {"member": "3", "note": "[Al with 3 Cl] → [vacancy] + AlCl₃. With 3 Cl, 1 Cl lies under the surface, and no way there was calculated. So that state's energy isn't that of binding on top. By a learned potential, the surface with 3 Cl on its Al atom and 3 F fewer is metastable by about 1.4 eV. In r²SCAN+rVV10 the vacancy can heal by 0.7 eV.", "r²SCAN+rVV10": 3.27, "HSE06-D3(BJ)": 2.98, "rev-vdW-DF2": 2.52, "ωB97M-V": 3.2}]}, {"quantity": "the energy of the whole removal from this site, in eV", "methods_and_checks": ["A model of a step in thermal atomic layer etching. Materials and reagents are varied systematically, so this pair needn't be a known or workable etch. Each value is the energy of its equation's right side less the left, so a large positive one is a very unfavourable step. What isn't in square brackets is a gas. Each gas is the one written molecule, though some would condense or form dimers, as those of Al and Ga do strongly. Plane-wave PAW DFT, with no zero-point terms. Learned potentials proposed the structures, r²SCAN+rVV10 converged them, and any other method is a single point on those. RPBE has no dispersion term, so can put a state that dispersion binds, as it does a large adsorbed molecule, far too high. This sort missed our check against the temperatures at which chlorosilanes and TiCl₄ begin to etch fluoride powders, which tests only an order. Over 17 cases, the energy of an atom's whole removal from one flat face in r²SCAN+rVV10 put 28 of 38 like pairs (74%) in the measured order, where the mark was 75% and chance gives 50%. Those cases rest on seven slabs, and no other ligand or sort of surface was tested. With two or more ligands on the atom, one search alone can miss a far lower form. "], "members": [{"member": "1", "note": "[surface] + HCl → [vacancy] + AlF₂Cl + HF. In r²SCAN+rVV10 the vacancy can heal by 0.7 eV.", "r²SCAN+rVV10": 5.91, "HSE06-D3(BJ)": 5.39, "rev-vdW-DF2": 4.99, "RPBE": 3.43, "ωB97M-V": 5.67}, {"member": "2", "note": "[surface] + 2 HCl → [vacancy] + AlFCl₂ + 2 HF. In r²SCAN+rVV10 the vacancy can heal by 0.7 eV.", "r²SCAN+rVV10": 6.13, "HSE06-D3(BJ)": 5.54, "rev-vdW-DF2": 5.24, "RPBE": 3.64, "ωB97M-V": 5.89}, {"member": "3", "note": "[surface] + 3 HCl → [vacancy] + AlCl₃ + 3 HF. In r²SCAN+rVV10 the vacancy can heal by 0.7 eV.", "r²SCAN+rVV10": 6.37, "HSE06-D3(BJ)": 5.7, "rev-vdW-DF2": 5.48, "RPBE": 3.85, "ωB97M-V": 6.12}], "agreement": {"margin": 0.03, "all methods but RPBE": {"on_each_member's_sign": {"agree": 3, "disagree": 0}, "on_each_pair's_order": {"agree": 3, "disagree": 0}}, "all methods": {"on_each_member's_sign": {"agree": 3, "disagree": 0}, "on_each_pair's_order": {"agree": 3, "disagree": 0}}, "HSE06-D3(BJ) against r²SCAN+rVV10": {"on_each_member's_sign": {"agree": 3, "disagree": 0}, "on_each_pair's_order": {"agree": 3, "disagree": 0}, "mean_difference": -0.593, "mean_absolute_difference_as_percent_of_the_mean_size": 9.7, "mean_absolute_difference_in_changes_between_members_as_percent_of_their_mean_size": 32.6}, "rev-vdW-DF2 against r²SCAN+rVV10": {"on_each_member's_sign": {"agree": 3, "disagree": 0}, "on_each_pair's_order": {"agree": 3, "disagree": 0}, "mean_difference": -0.9, "mean_absolute_difference_as_percent_of_the_mean_size": 14.7, "mean_absolute_difference_in_changes_between_members_as_percent_of_their_mean_size": 6.5}, "ωB97M-V against r²SCAN+rVV10": {"on_each_member's_sign": {"agree": 3, "disagree": 0}, "on_each_pair's_order": {"agree": 3, "disagree": 0}, "mean_difference": -0.243, "mean_absolute_difference_as_percent_of_the_mean_size": 4.0, "mean_absolute_difference_in_changes_between_members_as_percent_of_their_mean_size": 2.2}, "RPBE against r²SCAN+rVV10": {"on_each_member's_sign": {"agree": 3, "disagree": 0}, "on_each_pair's_order": {"agree": 3, "disagree": 0}, "mean_difference": -2.5, "mean_absolute_difference_as_percent_of_the_mean_size": 40.7, "mean_absolute_difference_in_changes_between_members_as_percent_of_their_mean_size": 8.7}}}, {"quantity": "the energy of the whole removal from the bulk crystal, in eV", "methods_and_checks": ["A model of a step in thermal atomic layer etching. Materials and reagents are varied systematically, so this pair needn't be a known or workable etch. Each value is the energy of its equation's right side less the left, so a large positive one is a very unfavourable step. What isn't in square brackets is a gas. Each gas is the one written molecule, though some would condense or form dimers, as those of Al and Ga do strongly. Plane-wave PAW DFT, with no zero-point terms. Learned potentials proposed the structures, r²SCAN+rVV10 converged them, and any other method is a single point on those. RPBE has no dispersion term, so can put a state that dispersion binds, as it does a large adsorbed molecule, far too high. This sort missed our check against the temperatures at which chlorosilanes and TiCl₄ begin to etch fluoride powders, which tests only an order. Over 17 cases, the energy of an atom's whole removal from one flat face in r²SCAN+rVV10 put 28 of 38 like pairs (74%) in the measured order, where the mark was 75% and chance gives 50%. Those cases rest on seven slabs, and no other ligand or sort of surface was tested. With two or more ligands on the atom, one search alone can miss a far lower form. "], "members": [{"member": "1", "note": "[Al's share of the crystal] + HCl → AlF₂Cl + HF.", "r²SCAN+rVV10": 3.64, "HSE06-D3(BJ)": 3.29, "rev-vdW-DF2": 3.07, "RPBE": 2.01, "ωB97M-V": 3.46}, {"member": "2", "note": "[Al's share of the crystal] + 2 HCl → AlFCl₂ + 2 HF.", "r²SCAN+rVV10": 3.87, "HSE06-D3(BJ)": 3.45, "rev-vdW-DF2": 3.31, "RPBE": 2.21, "ωB97M-V": 3.68}, {"member": "3", "note": "[Al's share of the crystal] + 3 HCl → AlCl₃ + 3 HF.", "r²SCAN+rVV10": 4.1, "HSE06-D3(BJ)": 3.6, "rev-vdW-DF2": 3.55, "RPBE": 2.43, "ωB97M-V": 3.91}], "agreement": {"margin": 0.03, "all methods but RPBE": {"on_each_member's_sign": {"agree": 3, "disagree": 0}, "on_each_pair's_order": {"agree": 3, "disagree": 0}}, "all methods": {"on_each_member's_sign": {"agree": 3, "disagree": 0}, "on_each_pair's_order": {"agree": 3, "disagree": 0}}, "HSE06-D3(BJ) against r²SCAN+rVV10": {"on_each_member's_sign": {"agree": 3, "disagree": 0}, "on_each_pair's_order": {"agree": 3, "disagree": 0}, "mean_difference": -0.423, "mean_absolute_difference_as_percent_of_the_mean_size": 10.9, "mean_absolute_difference_in_changes_between_members_as_percent_of_their_mean_size": 32.6}, "rev-vdW-DF2 against r²SCAN+rVV10": {"on_each_member's_sign": {"agree": 3, "disagree": 0}, "on_each_pair's_order": {"agree": 3, "disagree": 0}, "mean_difference": -0.56, "mean_absolute_difference_as_percent_of_the_mean_size": 14.5, "mean_absolute_difference_in_changes_between_members_as_percent_of_their_mean_size": 4.3}, "ωB97M-V against r²SCAN+rVV10": {"on_each_member's_sign": {"agree": 3, "disagree": 0}, "on_each_pair's_order": {"agree": 3, "disagree": 0}, "mean_difference": -0.187, "mean_absolute_difference_as_percent_of_the_mean_size": 4.8, "mean_absolute_difference_in_changes_between_members_as_percent_of_their_mean_size": 2.2}, "RPBE against r²SCAN+rVV10": {"on_each_member's_sign": {"agree": 3, "disagree": 0}, "on_each_pair's_order": {"agree": 3, "disagree": 0}, "mean_difference": -1.65, "mean_absolute_difference_as_percent_of_the_mean_size": 42.7, "mean_absolute_difference_in_changes_between_members_as_percent_of_their_mean_size": 8.7}}}, {"quantity": "the energy to take up the last ligand from another reagent, in eV", "methods_and_checks": ["A model of a step in thermal atomic layer etching. Materials and reagents are varied systematically, so this pair needn't be a known or workable etch. Each value is the energy of its equation's right side less the left, so a large positive one is a very unfavourable step. What isn't in square brackets is a gas. Each gas is the one written molecule, though some would condense or form dimers, as those of Al and Ga do strongly. Plane-wave PAW DFT, with no zero-point terms. Learned potentials proposed the structures, r²SCAN+rVV10 converged them, and any other method is a single point on those. RPBE has no dispersion term, so can put a state that dispersion binds, as it does a large adsorbed molecule, far too high. This sort missed our check against the temperatures at which chlorosilanes and TiCl₄ begin to etch fluoride powders, which tests only an order. Over 17 cases, the energy of an atom's whole removal from one flat face in r²SCAN+rVV10 put 28 of 38 like pairs (74%) in the measured order, where the mark was 75% and chance gives 50%. Those cases rest on seven slabs, and no other ligand or sort of surface was tested. With two or more ligands on the atom, one search alone can miss a far lower form. "], "members": [{"member": "1", "note": "[surface] + SiCl₄ → [Al with 1 Cl] + SiFCl₃. By a learned potential, the surface with 1 Cl on its Al atom and 1 F fewer is metastable by about 0.7 eV.", "r²SCAN+rVV10": 0.45, "HSE06-D3(BJ)": 0.47, "rev-vdW-DF2": 0.49, "RPBE": 0.69, "ωB97M-V": 0.44}, {"member": "2", "note": "[Al with 1 Cl] + SiCl₄ → [Al with 2 Cl] + SiFCl₃. By a learned potential, the surface with 1 Cl on its Al atom and 1 F fewer is metastable by about 0.7 eV.", "r²SCAN+rVV10": -0.02, "HSE06-D3(BJ)": 0.01, "rev-vdW-DF2": 0.06, "RPBE": 0.28, "ωB97M-V": -0.05}, {"member": "3", "note": "[Al with 2 Cl] + SiCl₄ → [Al with 3 Cl] + SiFCl₃. With 3 Cl, 1 Cl lies under the surface, and no way there was calculated. So that state's energy isn't that of binding on top. By a learned potential, the surface with 3 Cl on its Al atom and 3 F fewer is metastable by about 1.4 eV.", "r²SCAN+rVV10": 1.04, "HSE06-D3(BJ)": 0.95, "rev-vdW-DF2": 0.98, "ωB97M-V": 0.96}]}, {"quantity": "the energy of the whole removal from this site by that reagent, in eV", "methods_and_checks": ["A model of a step in thermal atomic layer etching. Materials and reagents are varied systematically, so this pair needn't be a known or workable etch. Each value is the energy of its equation's right side less the left, so a large positive one is a very unfavourable step. What isn't in square brackets is a gas. Each gas is the one written molecule, though some would condense or form dimers, as those of Al and Ga do strongly. Plane-wave PAW DFT, with no zero-point terms. Learned potentials proposed the structures, r²SCAN+rVV10 converged them, and any other method is a single point on those. RPBE has no dispersion term, so can put a state that dispersion binds, as it does a large adsorbed molecule, far too high. This sort missed our check against the temperatures at which chlorosilanes and TiCl₄ begin to etch fluoride powders, which tests only an order. Over 17 cases, the energy of an atom's whole removal from one flat face in r²SCAN+rVV10 put 28 of 38 like pairs (74%) in the measured order, where the mark was 75% and chance gives 50%. Those cases rest on seven slabs, and no other ligand or sort of surface was tested. With two or more ligands on the atom, one search alone can miss a far lower form. "], "members": [{"member": "1", "note": "[surface] + SiCl₄ → [vacancy] + AlF₂Cl + SiFCl₃. In r²SCAN+rVV10 the vacancy can heal by 0.7 eV.", "r²SCAN+rVV10": 5.36, "HSE06-D3(BJ)": 4.95, "rev-vdW-DF2": 4.51, "RPBE": 2.97, "ωB97M-V": 5.15}, {"member": "2", "note": "[surface] + 2 SiCl₄ → [vacancy] + AlFCl₂ + 2 SiFCl₃. In r²SCAN+rVV10 the vacancy can heal by 0.7 eV.", "r²SCAN+rVV10": 5.04, "HSE06-D3(BJ)": 4.67, "rev-vdW-DF2": 4.28, "RPBE": 2.72, "ωB97M-V": 4.85}, {"member": "3", "note": "[surface] + 3 SiCl₄ → [vacancy] + AlCl₃ + 3 SiFCl₃. In r²SCAN+rVV10 the vacancy can heal by 0.7 eV.", "r²SCAN+rVV10": 4.74, "HSE06-D3(BJ)": 4.39, "rev-vdW-DF2": 4.04, "RPBE": 2.47, "ωB97M-V": 4.55}], "agreement": {"margin": 0.03, "all methods but RPBE": {"on_each_member's_sign": {"agree": 3, "disagree": 0}, "on_each_pair's_order": {"agree": 3, "disagree": 0}}, "all methods": {"on_each_member's_sign": {"agree": 3, "disagree": 0}, "on_each_pair's_order": {"agree": 3, "disagree": 0}}, "HSE06-D3(BJ) against r²SCAN+rVV10": {"on_each_member's_sign": {"agree": 3, "disagree": 0}, "on_each_pair's_order": {"agree": 3, "disagree": 0}, "mean_difference": -0.377, "mean_absolute_difference_as_percent_of_the_mean_size": 7.5, "mean_absolute_difference_in_changes_between_members_as_percent_of_their_mean_size": 9.7}, "rev-vdW-DF2 against r²SCAN+rVV10": {"on_each_member's_sign": {"agree": 3, "disagree": 0}, "on_each_pair's_order": {"agree": 3, "disagree": 0}, "mean_difference": -0.77, "mean_absolute_difference_as_percent_of_the_mean_size": 15.3, "mean_absolute_difference_in_changes_between_members_as_percent_of_their_mean_size": 24.2}, "ωB97M-V against r²SCAN+rVV10": {"on_each_member's_sign": {"agree": 3, "disagree": 0}, "on_each_pair's_order": {"agree": 3, "disagree": 0}, "mean_difference": -0.197, "mean_absolute_difference_as_percent_of_the_mean_size": 3.9, "mean_absolute_difference_in_changes_between_members_as_percent_of_their_mean_size": 3.2}, "RPBE against r²SCAN+rVV10": {"on_each_member's_sign": {"agree": 3, "disagree": 0}, "on_each_pair's_order": {"agree": 3, "disagree": 0}, "mean_difference": -2.33, "mean_absolute_difference_as_percent_of_the_mean_size": 46.1, "mean_absolute_difference_in_changes_between_members_as_percent_of_their_mean_size": 19.4}}}]}